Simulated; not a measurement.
{"formula": "TmIn3", "space_group": "Pm-3m", "property": "relaxed structure and ground state", "method": {"name": "HSEsol", "program": "our DFT code", "in_general": "The crystal is relaxed with density functional theory in our DFT code, a plane-wave PAW code, using HSEsol, a hybrid of PBEsol with a quarter of exact exchange at short range, with spin. DFT starts from a learned potential's guess (PET-MAD or PET-OMat) where that lies near the starting structure, and from the starting structure too where the guess goes far. A few collinear magnetic orders are tried wherever a moment survives, and the relaxation keeps the starting symmetry unless such an order lowers it. All this is at 0 K, for perfectly ordered crystals, without zero-point energy, spin–orbit coupling, a Hubbard U or long-range dispersion forces. Here r²SCAN relaxes each crystal first and searches its magnetic orders. HSEsol then relaxes it again on a coarser k-mesh, and its energy is corrected to the usual mesh by the change that r²SCAN shows between the two. In HSE06, where we tested it, that leaves an error of about 2 meV per atom in an insulator, and up to 20 in a metal. Where both functionals give a crystal no moments and a gap of over 0.15 eV, and r²SCAN shows that the coarser mesh displaces its structure, that is corrected in the same way.", "caveats": ["Holding 4f in the core can leave false steps in formation energy against La and Lu, which keep it in the valence. We haven't measured them in HSEsol. A frozen 4f shell overstates the lanthanides' contraction. In our r²SCAN tests against measured cells, insulators' volumes were typically 2% too large with Pr or Nd and 1 to 2% too small with Dy to Tm, against 0.5% too large with Y, La or Lu.", "HSEsol keeps HSE06's screening length, which HSE06's authors chose partly by its agreement with 13 solids' measured band gaps.", "Our PAW files hold the 4f electrons of Tm in the core, as those of a trivalent ion, so its 4f moments and levels are left out unless a method treats that shell by name."]}, "notes": ["Tm is calculated as trivalent, with its 4f electrons held in the core, so their moment and levels are left out. Its PAW file is pslibrary's, regenerated by Quantum ESPRESSO 7.5's atomic code with an added f projector that was set by agreement with VASP.", "Holding 4f in the core can leave false steps in formation energy against La and Lu, which keep it in the valence. We haven't measured them in HSEsol. A frozen 4f shell overstates the lanthanides' contraction. In our r²SCAN tests against measured cells, insulators' volumes were typically 2% too large with Pr or Nd and 1 to 2% too small with Dy to Tm, against 0.5% too large with Y, La or Lu.", "HSEsol began from r²SCAN's result, and ran on a coarser k-mesh. Its energy is corrected to the usual mesh by the change that r²SCAN shows between the two, which in a metal leaves it uncertain by 5 to 20 meV per atom."], "structure": {"cell": {"a": 4.533}, "sites": [["Tm", "1a", 0, 0, 0], ["In", "3c", 0, 0.5, 0.5]], "relaxed_in": "HSEsol", "starting_structure": "a measured one from the Crystallography Open Database", "before_relaxation": {"space_group": "Pm-3m", "cell": {"a": 4.549}, "sites": [["Tm", "1a", 0, 0, 0], ["In", "3c", 0, 0.5, 0.5]]}}, "values": {"volume_Å3_per_atom": 23.29, "density_g_per_cm3": 9.15, "formation_energy_eV_per_atom": -0.489, "band_gap_eV": 0.0, "magnetic_order_without_4f_moments": "none"}, "measured": ["Measured at an unlisted temperature: a = 4.549 Å (Yatsenko et al., Journal of the Less-Common Metals 90, 95, 1983; COD 1539395). The relaxed volume is 1.1% smaller."], "notes_on_the_results": {"notes": ["Relaxed TmIn₃: space group Pm-3m, 4 atoms in the primitive cell, 23.29 Å³ per atom, 9.15 g/cm³", "Neighbours: Tm has 12 In at 3.21 Å [cuboctahedron]. In has 4 Tm at 3.21 Å and 8 In at 3.21 Å [cuboctahedron].", "Formation energy: −0.489 eV per atom, from hcp Tm (space group P6_3/mmc, with weak ferromagnetic 5d moments in HSEsol) and tetragonal In (space group I4/mmm).", "Magnetism: no moments. Tm's 4f moment is left out, since its 4f electrons are held in the core. No lower state with moments came from a search in r²SCAN.", "r²SCAN had relaxed the crystal to 23.93 Å³ per atom.", "Band gap (HSEsol): none, so it is a metal."]}, "run_times": {"this_calculation": ["Our DFT code, r²SCAN single point, 10 runs: from 4 s (4 atoms, 5×5×5 k-mesh, spin-polarised) to 12 s (8 atoms, 250 k-points, spin-polarised, light settings) on 4 vCPUs (Intel Xeon), summing to 79 s.", "Our DFT code, r²SCAN relaxation (4 atoms, 500 k-points, 5 steps): 9 s on 4 vCPUs (Intel Xeon).", "Our DFT code, r²SCAN relaxation (4 atoms, 2,916 k-points, 4 steps): 4 s on 16 vCPUs (AMD EPYC).", "Our DFT code, HSEsol relaxation (4 atoms, 256 k-points, 4 steps): 69 s on 16 vCPUs (AMD EPYC).", "Together these used 25 vCPU-minutes."]}}